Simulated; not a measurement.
{"formula": "GeAsSe", "space_group": "C2/m", "property": "refractive index and optical absorption", "method": {"name": "r²SCAN+rVV10 by independent particles, moved to HSE06's gap, without excitons, local fields, phonons or spin–orbit coupling", "program": "dft", "known_error": "In our tests on 54 crystals with direct gaps over 1.2 eV, it missed the refractive index measured below the gap by 3% on average, while Abbe numbers were about a quarter too high, and absorption near the edge was often only half the measured."}, "notes": ["Local fields would lower the index and the absorption most for light polarised perpendicular to its layers. In our tests on four layered semiconductors, that index less the one within the layers was 0.2 to 0.6 too high, so a large birefringence may be half the real one, and a small one many times too small or of the wrong sign.", "The onsets share the error of HSE06's gap. In our tests on 150 semiconductors to which it gave 1 to 4 eV, HSE06 missed the measured gap by 0.3 eV on average, and was up to about 1 eV too narrow in ionic ones.", "Coordinates of k are in the reciprocal axes of the conventional cell."], "caution": "Some of these results are doubtful; see the notes after them.", "structure": {"cell": {"a": 11.511, "b": 3.84, "c": 6.773, "beta": 93.78}, "sites": [["Ge", "4i", 0.0514, 0, 0.2916], ["As", "4i", 0.4003, 0, 0.9192], ["Se", "4i", 0.1454, 0, 0.6151]], "relaxed_in": "r²SCAN+rVV10", "starting_structure": "a calculated one from the Alexandria database"}, "values": {"refractive_index_at_long_wavelengths": 3.21, "electronic_permittivity": 10.3, "refractive_index_at_589_nm": 3.47, "refractive_index_at_589_nm_by_polarisation": {"along b": 3.19, "at 4° from a": 3.41, "nearly perpendicular to the ab plane": 3.81}, "birefringence_at_long_wavelengths": 0.33, "birefringence_at_589_nm": 0.619, "abbe_number": null, "onset_of_direct_absorption_at_1_per_μm_eV": 1.22, "onset_above_band_gap_eV": 0.15, "onset_of_direct_absorption_at_10_per_μm_eV": 2.32, "direct_absorption_at_589_nm_per_μm": 6.3, "efficiency_of_an_ideal_solar_cell_0.5_μm_thick_by_direct_absorption_percent": 26.8}, "ground_state": {"method": "r²SCAN+rVV10", "program": "dft", "energy_above_hull_meV_per_atom": 59, "magnetic_order": "none"}, "notes_on_the_results": {"notes": ["Every transition is moved up by 0.47 eV, which makes the least direct gap 1.20 eV, as in HSE06. The band gap in HSE06 is 1.07 eV, and without phonons nothing is absorbed between the two.", "The transition across r²SCAN+rVV10's least direct gap, at a point near k = (0.62, 0, 0.21), is allowed: its Kane energy 2|p|²/m is 1.27 eV, as a mean over polarisations.", "Some polarisation reaches 1 per μm at 1.20 eV, and at 2.24 eV all of them do, a spread of 1.04 eV. The first polarisation lies along b and the last nearly perpendicular to the bc plane, 90° apart.", "Up to 8 eV, the mean ε₂, smoothed, has peaks of 3.5 at 1.7 eV, 14 at 4.7 eV and 14 at 5.6 eV.", "Light of 589 nm lies above the direct gap, so the index there is the real part of a complex one, which we haven't tested and which can change fast with the wavelength. The mean index rises by 0.3394 from 656 to 486 nm, for an Abbe number of 7.3, which doesn't count, since the crystal absorbs at or near those wavelengths.", "The mean indices, the absorption, its onsets and the efficiency are from n and k averaged over the three principal polarisations, whose permittivities are the eigenvalues of the complex tensor. The electronic permittivity is the mean of those eigenvalues in the static limit, and so needn't be the mean index squared. At 589 nm the three polarisations have indices of 3.19, 3.41 and 3.81, and coefficients 4πk/λ of 16, 0.48 and 2.2 per μm. The onsets that are given for single polarisations are for linear ones, which needn't be these. Where the polarisations differ much, a real film or powder can be far from their mean, depending on its grains' size and orientation.", "Sunlight (AM1.5G) offers 45.0 mA/cm² above the band gap of 1.07 eV, of which a film 500 nm thick on a mirror, with no reflection at its front, absorbs 37.8 by direct transitions. With only the radiative loss of a perfect absorber with that gap, a film's efficiency would be 26.8%.", "The remaining notes are on the crystal's structure and ground state.", "The crystal lies 59 meV per atom above another structure of this formula, a measured one (COD 1524563) in space group Pnna.", "At its size, the gap in r²SCAN+rVV10 is typically 20 to 40% too narrow, by our tests, and can be under half the real one."]}, "run_times": {"this_property": ["HSE06 single point with band energies (6 atoms, 108 k-points, bands at 8 k-points): 23 s on 16 vCPUs (AMD EPYC).", "r²SCAN+rVV10 single point with independent-particle optics, 2 runs (6 atoms, 216 k-points): 23 s (1 k-point for the optics, 10 empty bands) and 6.3 min (28 empty bands) on 4 vCPUs (AMD EPYC).", "Together these used 33 vCPU-minutes."]}}